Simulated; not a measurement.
{"formula": "SrCu3Ga2", "space_group": "Cmcm", "property": "relaxed structure and formation energy", "method": {"name": "r²SCAN", "program": "dft", "known_error": "On alloys and other crystals with few anions or none in our tests, it missed measured formation enthalpies by 0.05 eV per atom and volumes by 1.5% on average. Its competing phases and elements may have used any of our builds. Put on one zero, their energies agreed within 0.13 meV per atom in nine of ten, but about one magnetic run in fifty ended in another state."}, "notes": ["A learned potential took the relaxation's first steps, and DFT finished it. No distortion of lower symmetry was looked for, except any that an order of spins or orbitals brings, so the crystal may be unstable against one.", "The hull is built from a list of measured and predicted phases of these elements, in the same method. Most of those were relaxed by a learned potential and then loosely by DFT, which in a few left the potential's cell as it was.", "In our tests the cohesive energies of 22 transition metals missed by 0.4 eV per atom on average, and a compound carries its elements' errors in proportion.", "The states at the Fermi level are averaged over about 0.1 eV.", "A label such as Cu1 counts that element's sites, in the structure's order.", "The formation energy is relative to fcc Sr (ferromagnetic in r²SCAN, unlike the real metal; the moments lower that metal by about 8 meV per Sr atom), fcc Cu and α-Ga.", "Our list of phases has no other structure of this formula, so none was compared."], "structure": {"cell": {"a": 10.036, "b": 8.065, "c": 5.205}, "sites": [["Sr", "4c", 0, 0.1802, 0.25], ["Cu", "4c", 0, 0.575, 0.25], ["Cu", "8g", 0.1931, 0.7708, 0.25], ["Ga", "8e", 0.2923, 0, 0]], "relaxed_in": "r²SCAN", "before_relaxation": {"source": "a calculated one from the Alexandria database", "space_group": "Cmcm", "cell": {"a": 10.085, "b": 8.122, "c": 5.321}, "sites": [["Sr", "4c", 0, 0.179, 0.25], ["Cu", "4c", 0, 0.5739, 0.25], ["Cu", "8g", 0.1894, 0.7743, 0.25], ["Ga", "8e", 0.2925, 0, 0]]}}, "values": {"formation_energy_eV_per_atom": -0.258, "energy_above_hull_meV_per_atom": 43, "cohesive_energy_eV_per_atom": 3.45, "band_gap_eV": 0.0, "states_at_fermi_level_per_eV_per_atom": 0.42, "unenhanced_sommerfeld_coefficient_mJ_per_K2_per_mol_of_atoms": 0.99, "density_g_per_cm3": 6.59, "volume_Å3_per_atom": 17.55, "magnetic_order": "none", "dimensions_of_bonding": 3, "is_polar": false, "nearest_neighbours_Å": {"Cu–Ga": 2.47, "Cu–Cu": 2.5, "Sr–Cu": 3.16}, "neighbours": {"Sr": "11 Cu (9 at 3.16 to 3.27 and 2 at 3.83 Å), 8 Ga (4 at 3.52 and 4 at 3.56 Å) and 2 Sr at 3.90 Å", "Cu1": "4 Cu (2 at 2.50 and 2 at 2.87 Å), 4 Ga at 2.53 Å and 3 Sr (1 at 3.18 and 2 at 3.27 Å)", "Cu2": "4 Ga (2 at 2.47 and 2 at 2.55 Å), 3 Cu (1 at 2.50 and 2 at 2.86 Å) and 4 Sr (1 at 3.16, 2 at 3.27 and 1 at 3.83 Å)", "Ga": "6 Cu (2 at 2.47, 2 at 2.53 and 2 at 2.55 Å), 2 Ga at 2.60 Å and 4 Sr (2 at 3.52 and 2 at 3.56 Å) [distorted icosahedron]"}, "lowest_mixture_of_other_formulas": [{"formula": "SrGa2", "space_group": "P6/mmm", "share_of_atoms": 0.5, "formation_energy_eV_per_atom": -0.602, "structure_is_from": "the Materials Project"}, {"formula": "Cu", "share_of_atoms": 0.5}], "energy_above_that_mixture_meV_per_atom": 43}, "notes_on_the_results": {"notes": ["The relaxed crystal is itself among the listed phases, one from Alexandria.", "No lower state came from starting with parallel spins."]}, "run_times": {"relaxation_and_ground_state": ["The learned potential PET-MAD, first guess at the structure, which DFT may not use (12 atoms): 13 s on 4 vCPUs (AMD EPYC).", "r²SCAN single point, 5 runs (12 atoms): from 9 s (180 k-points, light settings) to 37 s (180 k-points, spin-polarised, light settings) on 4 vCPUs, summing to 1.9 min.", "r²SCAN relaxation, 2 runs (12 atoms): 22 s (192 k-points, 5 steps) and 62 s (448 k-points, 4 steps) on 4 vCPUs.", "r²SCAN single point with band energies (12 atoms, 200 k-points, bands at 185 k-points): 32 s on 4 vCPUs (Intel Xeon 6975P-C).", "Together these used 16 vCPU-minutes."]}}